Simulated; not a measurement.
{"formula": "CaYNi2As2", "space_group": "P-3m1", "property": "orbital make-up of the electronic states", "method": {"name": "r²SCAN, with Löwdin's projections of the states", "program": "our DFT code", "known_error": "In our tests on 61 crystals, our DFT code and VASP agreed within 0.05 eV on a centre and 1 point on a share nine times in ten, but another choice of orbitals often changes a share by 10 to 60% of itself, and typically moves a centre by 0.1 eV, or by 0.3 for an early metal's d and 0.7 for a metal's p."}, "notes": ["Our DFT code projects the states on free atoms' orbitals, made orthogonal by Löwdin's method, and our own script averages over energy, so counts and shares are approximate.", "A shell's centre is the mean energy of the middle 80% of its filled states, over all its element's atoms, and its marks are the means around their 10% and 90% points. Its count includes its share of the bonds, so a formally empty shell has one too.", "Energies are from the Fermi level, and states are counted down to −12 eV, or −17 for Y 4d, As 4s and As 4p. A shell may have gaps between its marks, so its centre is a mean and needn't be a level. Weight in a distant band can pull a mark far out, and the centre too.", "Densities of states are of both spins, and are converged to about 5%, except beside narrow peaks and in dips. Those at the Fermi level are averaged over about 0.1 eV, so beside a steep edge they take in its tail.", "The rest of the states lies in shells that aren't named, such as most elements' outer s, or in no orbital, as between the atoms. Most metals' empty p shells aren't projected on, so their neighbours' counts and shares take in part of that weight.", "The empty d shell of Ca is projected on for the shares, and not for the counts.", "The d shells of Ca and Y are wide enough to take in part of the neighbours' states, so their weight in the filled states and at the Fermi level can be too high."], "structure": {"cell": {"a": 4.009, "c": 8.059}, "sites": [["Ca", "1a", 0, 0, 0], ["Y", "1b", 0, 0, 0.5], ["Ni", "2d", "1/3", "2/3", 0.2641], ["As", "2d", "1/3", "2/3", 0.7451]], "relaxed_in": "r²SCAN", "starting_structure": "a calculated one from the Alexandria database"}, "values": {"filled_shells": {"Y 4d": {"electrons_per_atom": 2.1, "centre_eV": null, "lower_mark_eV": null, "upper_mark_eV": -0.6}, "Ni 3d": {"electrons_per_atom": 9.0, "centre_eV": -1.58, "lower_mark_eV": -3.3, "upper_mark_eV": -0.6}, "As 4s": {"electrons_per_atom": 1.6, "centre_eV": -11.42, "lower_mark_eV": -11.9, "upper_mark_eV": -9.0}, "As 4p": {"electrons_per_atom": 4.2, "centre_eV": -3.47, "lower_mark_eV": -5.2, "upper_mark_eV": -0.7}}, "states_at_the_fermi_level_per_eV_per_atom": 0.28, "mean_states_per_eV_per_atom_in_ranges_from_the_fermi_level": {"−1.5 to 0 eV": 1.27, "−0.3 to 0 eV": 0.66, "0 to 0.3 eV": 0.25, "0 to 1.5 eV": 0.34}, "shares_at_the_fermi_level_percent": {"Ni 3d": 50, "As 4p": 25, "Y 4d": 12, "Ca 3d": 6, "As 4s": 1, "the rest": 7}, "states_at_the_fermi_level_per_eV_per_atom_of_its_element": {"Ca 3d": 0.094, "Y 4d": 0.2, "Ni 3d": 0.41, "As 4s": 0.009, "As 4p": 0.21}}, "ground_state": {"method": "r²SCAN", "program": "our DFT code", "energy_above_hull_meV_per_atom": 5, "magnetic_order": "none"}, "notes_on_the_results": {"notes": ["Part of Y 4d lies far down, among the s bands, which pull its lower mark down to −8.6 eV, and can pull its centre too, which comes out at −2.78 eV, so neither is given as a value.", "Within 1.5 eV of the Fermi level the density of states, per eV and atom and averaged over about 0.1 eV, is highest (3.29) at the lower end of that range. Within 1.5 eV of the Fermi level it is lowest (0.24) at +0.15 eV."]}, "run_times": {"this_property": ["Our DFT code, r²SCAN single point with density of states, 2 runs (6 atoms, 500 k-points, 2,888-point k-mesh for the density of states): 13 to 15 s each on 16 vCPUs (AMD EPYC).", "Of these, the runs added for the analysis of the shells (methods run: r²SCAN) used 4.0 vCPU-minutes.", "Of these, the runs added for the analysis of the Fermi level (methods run: r²SCAN) used 3.5 vCPU-minutes.", "A calculation may also rest on runs that weren't added for it."]}}